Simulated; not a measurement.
{"formula": "SrAgGa2", "space_group": "R-3m", "property": "plasma frequency and Fermi velocity", "method": {"name": "r²SCAN", "program": "The DFT code and BoltzTraP2 26.3.1", "known_error": "In our tests on 28 metals, its plasma frequencies missed the measured ones by 13% in the median and were mostly too high, most of all in the magnets Fe and FeSn, at 1.7 and 2.6 times the measured."}, "notes": ["BoltzTraP2 interpolated the bands from 264 irreducible k-points. The sums over the Fermi surface are at 300 K, without spin–orbit coupling. The plasma frequency is Drude's, unscreened. All electrons are taken to have one mean free path λ, which isn't calculated. Correlations that make electrons heavier are left out."], "structure": {"cell": {"a": 4.422, "c": 16.997}, "sites": [["Sr", "3a", 0, 0, 0], ["Ag", "3b", 0, 0, 0.5], ["Ga", "6c", 0, 0, 0.2087]], "relaxed_in": "r²SCAN", "starting_structure": "a calculated one from the Alexandria database"}, "values": {"plasma_frequency_eV": 4.75, "rms_fermi_velocity_1e5_m_per_s": 6.88, "resistivity_times_mean_free_path_1e-16_ohm_m2": 17.6, "lowest_plasma_frequency_eV": 2.56, "highest_plasma_frequency_eV": 5.53, "resistivity_times_mean_free_path_along_best_axis_1e-16_ohm_m2": 13.8, "resistivity_times_mean_free_path_along_worst_axis_1e-16_ohm_m2": 38.8}, "ground_state": {"method": "r²SCAN", "program": "dft", "energy_above_hull_meV_per_atom": 100, "magnetic_order": "none"}, "notes_on_the_results": {"notes": ["The plasma frequency is 5.53 eV in the ab plane and 2.56 along c, with a root mean square of 4.75. On their own k-mesh, these sums have 0.44 states per eV and atom at the Fermi level.", "The resistivity times λ is 13.8 × 10⁻¹⁶ Ω m² in the ab plane and 38.8 along c, with a harmonic mean of 17.6."]}, "run_times": {"this_property": ["r²SCAN single point with band energies, 3 runs (4 atoms, 500 k-points): from 12 s (bands at 98 k-points) to 16 s (bands at 320 k-points) on 4 vCPUs (Intel Xeon), summing to 42 s.", "BoltzTraP2, band interpolation and Boltzmann transport, 2 runs (4 atoms, 4 bands): 8 s (98 irreducible k-points) and 9 s (264 irreducible k-points) on 4 vCPUs (AMD EPYC).", "Together these used 3.9 vCPU-minutes."]}}